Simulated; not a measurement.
{"formula": "SrCa2AsN", "space_group": "P4/mmm", "property": "band gap under pressure", "method": {"name": "r²SCAN, from cells of slightly less and more volume with the shape and atoms relaxed, at 0 K", "program": "dft", "known_error": "In our tests of r²SCAN on nine mostly stiff crystals without moments, the gap's dE/d ln V was on average 1.0 eV from the measured one and its dE/dP 7 meV per GPa, though a soft crystal's error per GPa can be many times that."}, "caution": "Some of these results are doubtful; see the notes after them.", "values": {"gap_slope_with_pressure_meV_per_GPa": -8.7, "gap_slope_with_log_volume_eV": 0.53, "least_direct_gap_slope_with_log_volume_eV": 0.53, "hydrostatic_bulk_modulus_GPa": 60.9}, "structure": {"cell": {"a": 4.767, "c": 5.061}, "sites": [["Sr", "1a", 0, 0, 0], ["Ca", "2e", 0, 0.5, 0.5], ["As", "1c", 0.5, 0.5, 0], ["N", "1b", 0, 0, 0.5]], "relaxed_in": "r²SCAN", "starting_structure": "a calculated one from the Alexandria database"}, "ground_state": {"method": "r²SCAN", "program": "dft", "energy_above_hull_meV_per_atom": 32, "band_gap_eV": 0.66, "magnetic_order": "none"}, "notes_on_the_results": {"notes": ["With 2% less and more volume (steps of 0.02 in ln V), and the shape and atoms relaxed, the pressure changes by +1.27 and −1.17 GPa, which is a bulk modulus of 60.9 GPa. Each 1% of volume changes a by 0.32% and c by 0.36%.", "The r²SCAN gap changes by −14 meV when squeezed and by +7 meV when stretched, so dE/d ln V is 0.53 eV and dE/dP is −8.7 meV per GPa. The two sides differ, so that slope is rough.", "The gap stays direct, so the least direct gap has nearly the same slope.", "A slope of under 1 eV in the volume is within the method's error, so even its sign is unsure.", "The remaining notes are on the crystal's structure and ground state.", "At its size, the gap in r²SCAN is typically 20 to 40% too narrow, by our tests, and can be under half the real one."]}, "run_times": {"this_property": ["r²SCAN relaxation in a fixed cell, 5 runs (5 atoms, 320 k-points, 1 step): 8 to 15 s each on 4 vCPUs (AMD EPYC), summing to 49 s.", "r²SCAN single point with band energies, 3 runs (5 atoms, 192 k-points, bands at 42 k-points): 7 to 8 s each on 4 vCPUs (AMD EPYC), summing to 23 s.", "Together these used 4.8 vCPU-minutes."]}}